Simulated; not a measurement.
{"material": "amorphous SiO₂/largely crystalline HfO₂ with an oxide layer of 50% Ba and 50% La, at 3.6×10¹⁴ cations/cm²", "family": "thinner and thicker dipole layers between amorphous silica and largely crystalline hafnia", "design": {"dopant": "La", "codopant": "Ba", "share": 50, "cations": 4}, "added_cations_1e14_per_cm2": {"Ba": 1.81, "La": 1.81}, "method": "Learned potentials made this structure. NEP89 quenched the two films, and PET-MAD relaxed them, and then, with every mass set to 25 u, melted the middle of the stack at 5000 K, held it at 3200 K for 4.5 ps, cooled it to 1400 K in 9 ps and then to 100 K, and relaxed it. r²SCAN at 500 eV (PAW, Γ point, dipole correction) then relaxed it for up to 12 steps, towards 0.12 eV/Å. Atoms tagged 0 stayed where the potentials put them, and those tagged 2 moved as one body. The undoped stacks' and crystalline oxides' values were calculated beforehand in the DFT code, with the same PAW files. A threshold shift is the vacuum step of a blank, which is the same stack with a layer of HfO₂, less this stack's. The blank's layer has as many cations as this one. What HSE06 adds to the blank is taken from a blank with eight. No cell was tested for whether bonds still join the silica to the hafnia.", "check_against_measurements": "At this dose the method failed its check. With La, Al and Y, mean shifts from the blank were 0.165 V off, where predicting no shift gives 0.166, though the three came out in the measured order. From the stack with no layer, which wasn't the check's zero, they were 0.05 V off. The measured values were interpolated or scaled from other doses, and the other elements and quantities are unchecked at this one. No measured shift was compared for Ba. Measured with La alone, in other stacks: −55 mV for each 10¹⁴/cm² (Suarez-Segovia et al., IEEE Electron Device Letters), and −0.35 V from a cap of unknown dose (Sato et al., VLSI Symposium 2008).", "limits": "There is no silicon channel, gate metal or fixed charge, and the layer was put at the interface by hand. The potentials have no explicit long-range electrostatics. PET-MAD's energies favour large dipoles more than r²SCAN's do, so it probably exaggerates differences between layers. The slab's free faces can set its gap. The melt's height is fixed by an assumed volume for each oxide, which the added thickness mostly repeats.", "note": "This is one small glass. Its step scatters from glass to glass by 0.6 to 1.2 V, depending on the layer, so only the mean of many is a prediction. A state's shares are as the DFT code divides it among the atoms, and another division would give other shares.", "zero_of_the_shifts": "The blank only adds HfO₂ to HfO₂, which should shift nothing, yet its vacuum step lies 0.21 ± 0.05 V from that of the stack with no layer, for an unknown cause. So the zero of these shifts is unsure by about that much, and those from the blank were mostly more negative than the measured ones.", "threshold_shift_of_all_cells_V": {"mean": -0.642, "standard_error": 0.069, "cells": 128, "mean_from_the_stack_with_no_layer": -0.429}, "r2SCAN": {"vacuum_step_hafnia_less_silica_eV": -0.593, "slab_gap_eV": 4.103, "highest_filled_state_shares": {"O": 0.93, "Si": 0.01, "Hf": 0.03, "La": 0.03, "Ba": 0.0}, "lowest_empty_state_shares": {"O": 0.51, "Si": 0.03, "Hf": 0.19, "La": 0.07, "Ba": 0.2}, "threshold_shift_V": -0.804, "largest_force_left_eV_per_angstrom": 0.114, "dopants": {"Ba": {"effective_coordination_number": 4.67, "oxygen_bond_angstrom": 2.654, "share_of_its_oxygens_on_Si": 0.5, "share_of_its_oxygens_on_Hf": 0.6}, "La": {"effective_coordination_number": 4.95, "oxygen_bond_angstrom": 2.336, "share_of_its_oxygens_on_Si": 0.5, "share_of_its_oxygens_on_Hf": 0.7}}, "Si_O_Si_bridges": 44, "oxygens_on_one_Si": 8, "O_O_bonds": 0}, "structure_from_the_learned_potentials": {"cell_angstrom": [10.5, 10.5, 28.0], "elements": "O Si Si Si O O O Si O O O Si Si O Si O Si Si Si O Si O O Si O O O Si Si O O O O O Si O O Si O O Si O O O O Si O O Si O O O O Si O Si O O O Si Si O O Si O O O O O O O O O O O O O O O Hf O O O Hf O O O Hf O O Hf O Hf O O O O Hf O O O Hf O O Hf O O Hf Hf Hf O O O Hf O Hf O O O O O Hf Hf Hf Hf O O O Hf Hf O O Hf O O O Hf Hf Hf O Hf O O O La O Ba O O La Ba O O", "tags": "001111000001101110010001101001100011101001111100110101001111100011011110122121111112121212212111211222211221211221212212121221111222122211212221111111111", "positions_angstrom": [[3.377, 3.662, 5.802], [4.443, 4.417, 6.786], [7.162, 6.605, 8.985], [9.811, 3.837, 15.297], [7.333, 7.634, 12.379], [1.265, 5.923, 11.477], [4.053, 10.207, 8.251], [3.452, 9.07, 7.248], [10.32, 10.194, 5.616], [0.429, 7.787, 6.899], [9.6, 4.135, 7.114], [2.742, 9.84, 12.073], [4.521, 0.347, 9.652], [0.727, 4.237, 5.159], [2.53, 3.863, 14.568], [3.973, 1.878, 9.806], [0.825, 7.481, 11.238], [1.226, 7.245, 8.248], [0.24, 4.218, 8.232], [3.108, 2.406, 14.169], [5.361, 7.169, 6.731], [0.87, 9.965, 8.071], [9.397, 2.346, 5.125], [8.318, 8.219, 11.3], [0.85, 1.3, 9.825], [4.699, 8.564, 6.344], [8.01, 1.927, 10.159], [9.644, 3.925, 5.527], [10.428, 0.563, 8.746], [0.866, 3.97, 14.734], [9.01, 10.369, 9.145], [4.219, 6.012, 6.664], [7.773, 5.666, 7.758], [6.551, 6.678, 5.739], [0.978, 1.811, 11.346], [5.768, 3.44, 10.588], [10.086, 3.686, 9.624], [0.819, 9.331, 6.571], [3.172, 4.358, 15.946], [2.749, 7.837, 8.086], [1.814, 3.294, 6.005], [8.159, 7.658, 9.751], [1.562, 0.547, 12.174], [3.752, 10.038, 10.831], [6.27, 4.884, 12.824], [2.308, 4.697, 11.77], [6.019, 4.172, 6.394], [0.948, 5.666, 8.344], [7.745, 0.33, 10.075], [6.163, 0.191, 9.709], [9.992, 1.498, 7.493], [9.866, 7.91, 11.835], [1.41, 1.772, 5.595], [4.339, 3.474, 9.826], [2.364, 9.515, 6.12], [7.235, 5.285, 6.249], [1.92, 8.451, 11.933], [1.68, 3.201, 11.627], [0.706, 7.798, 9.671], [9.063, 3.013, 10.708], [6.649, 4.614, 11.315], [4.112, 3.984, 8.311], [5.928, 7.349, 8.258], [10.37, 1.303, 5.911], [6.534, 5.771, 10.198], [9.933, 2.117, 11.802], [1.483, 3.366, 7.603], [8.067, 9.877, 11.37], [3.466, 4.582, 10.657], [8.239, 4.181, 11.393], [5.435, 5.574, 15.294], [8.346, 4.826, 5.132], [9.067, 2.515, 14.805], [3.362, 5.372, 21.058], [10.361, 0.12, 21.054], [1.596, 9.237, 18.842], [6.86, 7.899, 20.867], [3.432, 9.697, 17.082], [6.966, 6.846, 17.117], [3.39, 8.188, 18.714], [5.238, 6.725, 19.172], [10.264, 1.48, 17.326], [10.065, 4.055, 16.939], [10.362, 3.898, 22.443], [6.96, 9.563, 17.197], [8.61, 2.604, 22.814], [8.594, 1.541, 19.278], [1.611, 1.234, 21.337], [1.42, 0.18, 15.405], [5.11, 7.856, 22.823], [3.362, 3.896, 22.44], [3.53, 9.917, 13.443], [5.113, 1.233, 21.337], [10.103, 6.827, 17.181], [1.591, 6.799, 19.181], [6.999, 1.597, 17.292], [3.36, 2.645, 20.854], [8.598, 0.209, 17.765], [5.094, 1.518, 19.129], [1.615, 5.044, 22.874], [3.361, 0.118, 21.051], [8.611, 6.49, 21.354], [1.61, 2.604, 22.808], [8.836, 5.157, 15.132], [5.2, 5.644, 17.23], [8.612, 10.3, 22.871], [10.362, 5.374, 21.062], [6.86, 8.119, 18.764], [10.36, 9.153, 22.45], [1.464, 0.204, 17.454], [3.114, 1.656, 17.073], [5.111, 2.602, 22.809], [10.354, 2.649, 20.856], [8.562, 5.502, 17.534], [5.112, 5.043, 22.873], [10.333, 8.105, 18.743], [10.352, 7.9, 20.868], [8.608, 7.857, 22.829], [1.568, 1.446, 19.213], [6.86, 2.647, 20.855], [8.629, 4.048, 19.003], [8.611, 1.237, 21.34], [6.816, 2.965, 18.722], [5.113, 6.485, 21.351], [6.863, 3.896, 22.442], [10.173, 9.518, 17.172], [6.925, 4.286, 17.155], [1.628, 3.945, 18.653], [5.26, 0.222, 17.471], [3.361, 9.152, 22.446], [6.863, 5.372, 21.059], [1.612, 10.299, 22.868], [10.349, 2.882, 18.746], [5.11, 10.299, 22.869], [1.608, 7.857, 22.821], [8.613, 5.045, 22.875], [3.324, 0.626, 15.008], [3.261, 2.763, 18.719], [6.861, 9.151, 22.449], [4.839, 4.0, 18.457], [1.611, 6.486, 21.351], [6.862, 0.119, 21.054], [3.359, 7.897, 20.866], [8.558, 6.732, 19.216], [1.599, 5.658, 17.058], [5.227, 0.707, 15.506], [9.886, 0.273, 14.047], [5.14, 9.257, 18.958], [3.571, 6.893, 17.201], [7.088, 6.549, 14.318], [6.328, 3.02, 14.85], [2.823, 4.858, 13.289], [8.598, 9.275, 19.167]]}, "structure_after_r2SCAN": {"cell_angstrom": [10.5, 10.5, 28.0], "elements": "O Si Si Si O O O Si O O O Si Si O Si O Si Si Si O Si O O Si O O O Si Si O O O O O Si O O Si O O Si O O O O Si O O Si O O O O Si O Si O O O Si Si O O Si O O O O O O O O O O O O O O O Hf O O O Hf O O O Hf O O Hf O Hf O O O O Hf O O O Hf O O Hf O O Hf Hf Hf O O O Hf O Hf O O O O O Hf Hf Hf Hf O O O Hf Hf O O Hf O O O Hf Hf Hf O Hf O O O La O Ba O O La Ba O O", "tags": "001111000001101110010001101001100011101001111100110101001111100011011110122121111112121212212111211222211221211221212212121221111222122211212221111111111", "positions_angstrom": [[3.377, 3.662, 5.802], [4.443, 4.417, 6.786], [7.151, 6.592, 8.992], [9.468, 3.84, 15.311], [7.332, 7.626, 12.413], [1.287, 5.868, 11.43], [4.053, 10.207, 8.251], [3.452, 9.07, 7.248], [10.32, 10.194, 5.616], [0.429, 7.787, 6.899], [9.6, 4.135, 7.114], [2.706, 9.794, 12.079], [4.523, 0.332, 9.668], [0.727, 4.237, 5.159], [2.194, 3.79, 14.622], [3.988, 1.866, 9.792], [0.829, 7.424, 11.219], [1.226, 7.245, 8.248], [0.24, 4.218, 8.232], [2.643, 2.278, 14.258], [5.361, 7.169, 6.731], [0.87, 9.965, 8.071], [9.397, 2.346, 5.125], [8.329, 8.166, 11.325], [0.814, 1.29, 9.839], [4.699, 8.564, 6.344], [8.042, 1.887, 10.23], [9.644, 3.925, 5.527], [10.428, 0.563, 8.746], [0.526, 4.01, 14.733], [8.999, 10.364, 9.112], [4.219, 6.012, 6.664], [7.773, 5.666, 7.758], [6.551, 6.678, 5.739], [0.965, 1.772, 11.363], [5.815, 3.405, 10.528], [10.072, 3.684, 9.619], [0.819, 9.331, 6.571], [2.826, 4.261, 16.014], [2.749, 7.837, 8.086], [1.814, 3.294, 6.005], [8.153, 7.629, 9.768], [1.503, 0.473, 12.156], [3.759, 10.05, 10.872], [6.172, 4.832, 12.795], [2.306, 4.635, 11.776], [6.019, 4.172, 6.394], [0.948, 5.666, 8.344], [7.763, 0.298, 10.085], [6.168, 0.169, 9.745], [9.992, 1.498, 7.493], [9.873, 7.831, 11.828], [1.41, 1.772, 5.595], [4.362, 3.457, 9.823], [2.364, 9.515, 6.12], [7.235, 5.285, 6.249], [1.945, 8.382, 11.887], [1.728, 3.138, 11.532], [0.69, 7.787, 9.661], [9.072, 3.02, 10.733], [6.63, 4.594, 11.302], [4.112, 3.984, 8.311], [5.928, 7.349, 8.258], [10.37, 1.303, 5.911], [6.501, 5.763, 10.195], [9.951, 2.161, 11.853], [1.483, 3.366, 7.603], [8.119, 9.837, 11.368], [3.536, 4.551, 10.727], [8.225, 4.194, 11.381], [5.104, 5.471, 15.313], [8.346, 4.826, 5.132], [8.748, 2.518, 14.782], [2.986, 5.318, 21.112], [9.985, 0.067, 21.108], [1.251, 9.177, 18.888], [6.484, 7.846, 20.921], [3.094, 9.619, 17.104], [6.59, 6.787, 17.153], [3.034, 8.116, 18.756], [4.864, 6.666, 19.209], [9.908, 1.414, 17.358], [9.7, 3.992, 16.957], [9.986, 3.844, 22.497], [6.592, 9.502, 17.274], [8.234, 2.55, 22.868], [8.23, 1.488, 19.325], [1.235, 1.181, 21.391], [1.1, 0.044, 15.457], [4.734, 7.803, 22.877], [2.986, 3.843, 22.494], [3.405, 9.852, 13.5], [4.737, 1.18, 21.391], [9.744, 6.762, 17.248], [1.224, 6.74, 19.221], [6.633, 1.546, 17.357], [2.984, 2.592, 20.908], [8.237, 0.137, 17.831], [4.728, 1.472, 19.2], [1.239, 4.991, 22.928], [2.985, 0.065, 21.105], [8.235, 6.436, 21.408], [1.234, 2.55, 22.862], [8.464, 5.138, 15.186], [4.838, 5.574, 17.26], [8.236, 10.247, 22.925], [9.986, 5.32, 21.116], [6.489, 8.057, 18.818], [9.984, 9.1, 22.504], [1.104, 0.135, 17.513], [2.791, 1.559, 17.142], [4.735, 2.549, 22.863], [9.978, 2.596, 20.91], [8.193, 5.45, 17.581], [4.736, 4.99, 22.927], [9.975, 8.039, 18.801], [9.976, 7.847, 20.922], [8.232, 7.804, 22.883], [1.201, 1.383, 19.258], [6.484, 2.594, 20.909], [8.282, 3.996, 19.043], [8.235, 1.183, 21.394], [6.456, 2.907, 18.784], [4.737, 6.432, 21.405], [6.487, 3.842, 22.496], [9.816, 9.45, 17.248], [6.554, 4.229, 17.223], [1.259, 3.87, 18.687], [4.894, 0.173, 17.555], [2.985, 9.099, 22.5], [6.487, 5.319, 21.113], [1.236, 10.246, 22.922], [9.981, 2.816, 18.787], [4.734, 10.245, 22.923], [1.232, 7.804, 22.875], [8.237, 4.992, 22.929], [3.01, 0.507, 15.094], [2.9, 2.697, 18.78], [6.485, 9.098, 22.503], [4.46, 3.942, 18.497], [1.235, 6.433, 21.405], [6.486, 0.065, 21.108], [2.983, 7.843, 20.92], [8.175, 6.674, 19.262], [1.237, 5.583, 17.111], [4.91, 0.649, 15.58], [9.658, 0.317, 14.04], [4.764, 9.205, 19.024], [3.21, 6.826, 17.232], [6.714, 6.555, 14.34], [6.033, 2.968, 14.912], [2.652, 4.736, 13.346], [8.231, 9.218, 19.23]]}, "run_times": ["melt and quench of 2 cells with the learned potential PET-MAD, 64 runs (153 atoms): 1,863 to 4,908 s each on 4 vCPUs (AMD EPYC, Intel Xeon).", "r²SCAN relaxation, 128 runs (153 atoms): 119 to 816 s each on 16 vCPUs (AMD EPYC, Intel Xeon).", "HSE06 single point, 4 runs (153 atoms): 329 to 444 s each on 16 vCPUs (AMD EPYC)."]}